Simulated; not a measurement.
{"formula": "CaNi2(AsO4)2", "space_group": "R-3", "property": "magnetic ground state among collinear orders", "method": {"name": "r²SCAN+U (U = 2.4 eV on Ni)", "program": "dft", "known_error": "On oxides and halides with a U in our tests, it told rightly whether a magnet has a net moment or is an antiferromagnet in 158 of 184, missed measured ordered moments by 0.3 μB on average, and gave an order to 10 of 11 that really have none. Its competing phases and elements may have used any of our builds. Put on one zero, their energies agreed within 0.13 meV per atom in nine of ten, but about one magnetic run in fifty ended in another state."}, "notes": ["The moments are spins alone, and a site's is that within a sphere whose radius is about 0.4 of its atom's shortest bond.", "A label such as O2 counts that element's sites, in the structure's order.", "In our tests on oxides of divalent Mn or Ni, the gap in r²SCAN with a U was mostly too narrow, by up to 1.8 eV."], "caution": "Some of these results are doubtful; see the notes after them.", "structure": {"cell": {"a": 4.922, "c": 21.393}, "sites": [["Ca", "3a", 0, 0, 0], ["Ni", "6c", 0, 0, 0.1713], ["As", "6c", 0, 0, 0.4179], ["O", "6c", 0, 0, 0.3407], ["O", "18f", 0.0133, 0.3277, 0.1099]], "relaxed_in": "r²SCAN+U (U = 2.4 eV on Ni)", "starting_structure": "a calculated one from the Open Quantum Materials Database"}, "values": {"magnetic_order": "antiferromagnetic", "kind_of_order_is_decided_in_this_method": true, "net_moment_μB_per_formula_unit": 0.0, "site_moments_μB": {"Ni": [1.71, -1.71], "O2": [0.06, -0.06, 0.0]}, "list_of_orders": [{"order": "the ground state's order (spins opposed in 1/3 of the Ni–Ni pairs at 2.85 Å and none at 7.33 Å)", "energy_meV_per_magnetic_atom": -3.9}, {"order": "spins opposed in 1/3 of the Ni–Ni pairs at 2.85 Å and all at 7.33 Å", "energy_meV_per_magnetic_atom": -3.9}, {"order": "spins opposed in all of the Ni–Ni pairs at 2.85 Å and all at 7.33 Å", "energy_meV_per_magnetic_atom": -2.0}, {"order": "spins opposed in all of the Ni–Ni pairs at 2.85 Å and none at 7.33 Å", "energy_meV_per_magnetic_atom": -2.0}, {"order": "parallel spins", "energy_meV_per_magnetic_atom": 0}]}, "ground_state": {"method": "r²SCAN+U", "program": "dft", "energy_above_hull_meV_per_atom": 61}, "notes_on_the_results": {"notes": ["By their coarse meshes of k-points, the list's energies can be several meV off.", "Spins are opposed in 1/3 of the Ni–Ni pairs at 2.85 Å. The spins form (101) layers 1.4 to 2.7 Å apart, two up and two down.", "This is the lowest state found from nine collinear starts. The list's distances and energies, per Ni, are from rougher runs with fewer k-points, on the structure relaxed from parallel spins. With the full k-points, and relaxed only where that promised a gain, this state lies 3.9 meV per Ni below parallel spins. Relaxing this order promised next to no gain, so its structure is the one to which the parallel start relaxed. The list leaves out further states, from −0.1 up."]}}